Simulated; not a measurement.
{"formula": "Pt5Cu", "space_group": "Cmmm", "property": "optical response and colour of a metal", "method": {"name": "r²SCAN", "program": "dft", "known_error": "In our tests on 21 metals, its reflectance near 633 nm missed the measured one by 4 percentage points in the median, but by 19 to 28 in copper, TiN and AuAl₂, and in an earlier test by 38 in VN."}, "notes": ["The spectrum is that of independent particles, without local fields or spin–orbit coupling. The free electrons' damping isn't calculated, but taken as 0.1 eV. The transitions between bands are smeared by 0.1 eV, and their lifetimes, which would smooth peaks and dips, are left out.", "A reflectance is a flat surface's at normal incidence, and the colour is that of its mirror reflection in daylight. They and ε are means over polarisations. The film is free-standing and has that mean ε, and the sunlight is AM1.5G. The sphere is far smaller than the wavelength, and a value for a range is a mean over photon energy.", "The lowest plasmon is taken as the first energy at which ε₁ rises through zero with an ε₂ under 2, or under 5 if that zero is sharp."], "values": {"unscreened_plasma_energy_of_free_electrons_eV": 5.61, "least_unscreened_plasma_energy_over_polarisations_eV": 4.82, "polarisation_of_plasmon_and_onset": "along a", "lowest_plasmon_eV": null, "interband_onset_eV": null, "reflectance_percent": {"450 nm": 70, "550 nm": 74, "633 nm": 76, "650 nm": 76}, "permittivity_at_633_nm": {"ε1": -22, "ε2": 24}, "interband_ε2": {"0.5 eV": 153, "0.75 eV": 108, "1 eV": 81, "1.25 eV": 52, "1.5 eV": 35, "2 eV": 22, "3 eV": 11, "5 eV": 4.7}, "plasmonic_quality_−ε1/ε2_at_633_nm": 0.94, "colour_CIELAB": {"L*": 89, "a*": 0, "b*": 4, "C*": 4}, "sunlight_absorbed_by_an_opaque_piece_percent": 22, "daylight_through_a_10_nm_film_percent": 18, "width_of_hyperbolic_range_eV": 0.0, "absorption_of_a_small_sphere_in_water_um2_per_um3": {"400 to 700 nm": 12, "700 to 1350 nm": 2.0}, "mean_interband_ε2_from_800_to_2500_nm": 79}, "structure": {"cell": {"a": 3.885, "b": 11.701, "c": 3.883}, "sites": [["Pt", "2a", 0, 0, 0], ["Pt", "4i", 0, 0.3342, 0], ["Pt", "4j", 0, 0.1603, 0.5], ["Cu", "2c", 0.5, 0, 0.5]], "relaxed_in": "r²SCAN", "starting_structure": "a calculated one from the Alexandria database"}, "ground_state": {"method": "r²SCAN", "program": "dft", "energy_above_hull_meV_per_atom": 6, "magnetic_order": "none"}, "notes_on_the_results": {"notes": ["The free electrons' plasma energy is 5.61 eV (6.5 along a, 4.8 along b and 5.4 along c). The plasmon is given for light polarised along a, where the crystal conducts best. That polarisation's ε₁ first rises through zero at 6.20 eV, but with an ε₂ of 3.7 that is too damped to count as a plasmon. With such a loss a zero counts only if its width is under a fifth of its energy, and this one's width is 3.41 eV. That polarisation has no plasmon up to 24 eV.", "For light polarised along a, the ε₂ of the transitions between bands is already over 1 at 0.3 eV, the lowest energy that is looked at, so no onset is given.", "The absorption of a small sphere of it in water has no strong, clear peak between 0.5 and 5 eV, but rises to 112 μm² per μm³ by 5 eV. The sphere's plasmon needs ε₁ near −3.5 and a small ε₂.", "From 6.14 eV to 6.26 eV, ε₁ is negative for one polarisation and positive for another. But to count as hyperbolic it has to be larger in size than ε₂ in both, and no such range is 0.05 eV wide. Within that stretch it comes nearest at 6.21 eV, where ε is 0.03 + 3.7i along a, −0.14 + 3.3i along b and 0.14 + 3.4i along c."]}, "run_times": {"this_property": ["r²SCAN single point with independent-particle optics (6 atoms, 648 k-points, 53 empty bands): 20 min on 4 vCPUs (AMD EPYC)."]}}